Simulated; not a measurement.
{"formula": "AlP", "space_group": "F-43m", "property": "a dopant's or impurity's charge states, levels and formation energy", "of": {"defect": "H on P's site"}, "series": ["Guests on P's site in AlP (F-43m)", "H on P's site in different crystals"], "results": {"r²SCAN": {"method": {"name": "r²SCAN supercell at one k-point, searched from several starting structures in PBEsol, corrected for its size, and set against HSE06's band edges, with the energies of the states that are stable or nearly so from a larger supercell of 128 atoms", "program": "VASP 6.6.1 for the supercells and the alignment of the band edges, and our DFT code for the host's permittivities, gap in HSE06 and competing phases, with our own scripts for the search, the relaxations and the size correction", "known_error": "As it's run here, against 16 measured levels of s and p elements on a site (12 in Si or Ge), this method was 0.09 eV off on average, or 7% of the gap (34% at worst), where guessing mid-gap is 31% off. That passed our mark. It gave no value for 2 more. The tests of the method as it's run here weren't blind: the calculation, and our rules for which values count, were refined after results on those cases had been seen, though nothing was fitted to them. Formation energies were checked only for 8 interstitial 3d metals in Si, and were 0.43 eV (16%) from measured ones on average, and mostly too low.", "formation_energies": "They are VASP's, all lowered by 0.01 eV, which is our DFT code's difference from it on single points at a charge of +2, each with its own elements. That is because VASP's PAW files here are lighter."}, "values": {"host_band_gap_in_HSE06_eV": 2.28, "stable_charges": [2, 0, -1], "further_charges_may_be_stable": true, "transition_levels": [{"charges": "+2/0", "above_valence_band_eV": 1.23, "below_conduction_band_eV": 1.05}, {"charges": "0/-1", "above_valence_band_eV": 2.23, "below_conduction_band_eV": 0.06}], "formation_energy_with_fermi_level_at_valence_band_top_eV": {"+2": 0.82, "+1": 2.09, "0": 3.28, "-1": 5.51, "-2": 8.28}, "formation_energy_with_fermi_level_in_mid_gap_eV": 3.11, "growth_for_these_energies": {"favours_the_defect": "most", "chemical_potentials_from_elements_at_0_K_eV": {"H": -0.71, "P": -1.49}, "in_equilibrium_with": ["elemental Al", "H₂ gas at 1000 K and 1 bar"]}, "unpaired_electrons": {"+2": 0, "0": 0, "-1": 1}, "capture_of_a_carrier": {"charge_before": 0, "captures": "hole", "zero_phonon_line_eV": 1.19, "relaxation_energy_eV": 0.79, "mean_phonon_energy_meV": 54, "huang_rhys_factor": 14.5, "classical_barrier_to_nonradiative_capture_eV": 0.05, "emission_peak_if_radiative_eV": null, "emission_width_at_300_K_eV": null}}, "bader_charges": {"method": "Bader's partition of r²SCAN's density in our DFT code, on VASP's structures and spins, in units of e. They are usually much smaller than formal charges.", "by_the_cell's_charge": {"+2": {"guest": -0.79, "atom_that_it_replaces": -2.21, "nearest_neighbours": [{"element": "Al", "count": 2, "mean_charge": 2.16, "in_the_perfect_crystal": 2.21}]}, "0": {"guest": -0.86, "atom_that_it_replaces": -2.21, "nearest_neighbours": [{"element": "Al", "count": 2, "mean_charge": 2.08, "in_the_perfect_crystal": 2.21}]}, "−1": {"guest": -0.88, "atom_that_it_replaces": -2.21, "nearest_neighbours": [{"element": "Al", "count": 2, "mean_charge": 1.98, "in_the_perfect_crystal": 2.21}]}}}, "second_code": {"method": "Our DFT code repeated the stable states in r²SCAN as single points on VASP's structures and spins, with its own PAW files and its own energies of the elements. It then searched each for a lower electronic state, with the spin free and the atoms held. The structures, the band edges, any change in a larger supercell and any hydrogen-like estimate are taken from the first calculation, so those aren't checked.", "levels_above_valence_band": {"(+2/0)": {"VASP_eV": 1.23, "dft_eV": 1.22, "difference_as_percent_of_the_gap": -0.4}, "(0/−1)": {"VASP_eV": 2.23, "dft_eV": 2.22, "difference_as_percent_of_the_gap": -0.1}}, "formation_energy_from_the_elements_in_mid_gap": {"VASP_eV": 3.9, "dft_eV": 3.89, "difference_as_percent": -0.2}, "search_by_charge": {"+2": "It found no state more than 0.05 eV lower.", "0": "It found no state more than 0.05 eV lower.", "−1": "It found no state more than 0.05 eV lower."}}, "g0w0": {"method": "Our DFT code ran G₀W₀ from r²SCAN, without spin–orbit coupling, on the host's own cell, with a k-mesh of 4×4×4, and on the defect's closed shells, with the supercell's 54 sites and one k-point. A closed shell's quasiparticle gives the level with the atoms held, and our own code corrects that for the cell's size, taking its charge as a point. VASP's energy of the relaxation that follows is added where an electron leaves, and subtracted where one arrives. A level that takes several electrons at once is the mean of its steps. These levels weren't converged in the cell's size or checked against measurements, and a d or f level can depend strongly on the functional from which G₀W₀ starts.", "host's_gap_eV": 2.67, "levels": {"(+2/0)": {"r²SCAN's_level_as_percent_of_HSE06's_gap": 54, "G₀W₀'s_level_above_its_valence_band_eV": 1.37, "as_percent_of_its_gap": 51, "steps": [{"from_charge": 2, "to_charge": 1, "G₀W₀'s_level_with_the_atoms_held_eV": 2.01, "doubt": "Relaxed from its copy nearest the initial structure, the final state lies 0.14 eV higher in this supercell, so the relaxation energy is unsure by at least that difference."}, {"from_charge": 0, "to_charge": 1, "G₀W₀'s_level_with_the_atoms_held_eV": 0.49, "r²SCAN's_relaxation_energy_eV": 0.79}]}, "(0/−1)": {"r²SCAN's_level_as_percent_of_HSE06's_gap": 98, "G₀W₀'s_level_above_its_valence_band_eV": 2.45, "as_percent_of_its_gap": 92, "steps": [{"from_charge": 0, "to_charge": -1, "G₀W₀'s_level_with_the_atoms_held_eV": 3.0, "r²SCAN's_relaxation_energy_eV": 0.38, "further_fall_to_the_orientation_as_found_eV": 0.19, "note": "That relaxation is to the final state as relaxed again from its copy nearest the initial structure. The further fall is probably an artefact of this supercell and its k-point. It enters the level as a relaxation does, since the larger supercell's change counts from the orientation as found.", "change_in_a_larger_supercell_eV": 0.03}]}}}}, "HSE06": {"method": {"name": "HSE06 supercell at one k-point, with the atoms relaxed from where r²SCAN left them after a search in PBEsol, and corrected for its size, with r²SCAN's changes of energy in a larger supercell of 128 atoms", "program": "Our DFT code, after the semilocal runs in VASP 6.6.1, with our own scripts for the search, the relaxations and the size correction", "known_error": "As it's run here, against 18 measured levels of s and p elements on a site (13 in Si or Ge), this method was 0.08 eV off on average, or 9% of the gap (36% at worst), and mostly too high, where guessing mid-gap is 32% off. That passed our mark. The tests of the method as it's run here weren't blind: the calculation, and our rules for which values count, were refined after results on those cases had been seen, though nothing was fitted to them."}, "values": {"host_band_gap_eV": 2.28, "stable_charges": [2, 0, -1], "further_charges_may_be_stable": true, "transition_levels": [{"charges": "+2/0", "above_valence_band_eV": 1.2, "below_conduction_band_eV": 1.08}, {"charges": "0/-1", "above_valence_band_eV": 2.21, "below_conduction_band_eV": 0.08}]}, "second_code": {"method": "For a random sample, VASP repeated this study in HSE06 with its own PAW files, from the same structures of r²SCAN's, which it relaxed. It shares the host's gap, the step from the supercell's k-point to the valence-band top, the permittivity and r²SCAN's changes in a larger supercell. It tried only the spins that r²SCAN had, and made no search for a lower state.", "levels_above_valence_band": {"(+2/0)": {"dft_eV": 1.2, "VASP_eV": 1.21, "difference_as_percent_of_the_gap": 0.6}, "(0/−1)": {"dft_eV": 2.21, "VASP_eV": 2.2, "difference_as_percent_of_the_gap": -0.4}}, "formation_energy_from_the_elements_in_mid_gap": {"dft_eV": 3.93, "VASP_eV": 3.9, "difference_as_percent": -0.8}}}, "DD-RSH-CAM": {"method": {"name": "DD-RSH-CAM supercell at one k-point, with the atoms relaxed from where r²SCAN left them after a search in PBEsol, and corrected for its size, with r²SCAN's changes of energy in a larger supercell of 128 atoms", "program": "Our DFT code, after the semilocal runs in VASP 6.6.1, with our own scripts for the search, the relaxations and the size correction", "known_error": "As it's run here, against 16 measured levels of s and p elements on a site (13 in Si or Ge), this method was 0.10 eV off on average, or 10% of the gap (42% at worst), and mostly too high, where guessing mid-gap is 31% off. That passed our mark. It gave no value for 2 more. The tests of the method as it's run here weren't blind: the calculation, and our rules for which values count, were refined after results on those cases had been seen, though nothing was fitted to them."}, "values": {"host_band_gap_eV": 2.49, "stable_charges": [2, 0, -1], "further_charges_may_be_stable": true, "transition_levels": [{"charges": "+2/0", "above_valence_band_eV": 1.31, "below_conduction_band_eV": 1.18}, {"charges": "0/-1", "above_valence_band_eV": 2.32, "below_conduction_band_eV": 0.17}]}, "second_code": {"method": "For a random sample, VASP repeated this study in DD-RSH-CAM with its own PAW files, from the same structures of r²SCAN's, which it relaxed. It shares the host's gap, the step from the supercell's k-point to the valence-band top, the permittivity and r²SCAN's changes in a larger supercell. It tried only the spins that r²SCAN had, and made no search for a lower state.", "levels_above_valence_band": {"(+2/0)": {"dft_eV": 1.31, "VASP_eV": 1.33, "difference_as_percent_of_the_gap": 1.0}, "(0/−1)": {"dft_eV": 2.32, "VASP_eV": 2.29, "difference_as_percent_of_the_gap": -1.4}}}}}, "formation_energy_from_the_elements_in_mid_gap": {"about": "The guest comes from its element at 0 K, and any atom that it replaces returns to its own, so no compound limits their chemical potentials. The Fermi level is in the middle of HSE06's gap, and each method has its own lowest charge there. The elements have r²SCAN's structures and magnetic orders in each method, but for weak moments and moves worth under 0.05 eV, and any change that r²SCAN found in a larger supercell is added in each. Unless it's noted otherwise, the r²SCAN and rev-vdW-DF2 values are VASP's, shifted by our DFT code's difference from it on single points in r²SCAN. The HSE06 value comes from the same code and supercells as its levels, with no dispersion forces. The rev-vdW-DF2 value comes from single points in VASP on r²SCAN's structures and spins, at each charge within 0.5 eV of the lowest in r²SCAN. HSE06's and rev-vdW-DF2's formation energies haven't been checked against measurements. The charge in mid-gap is +2 in r²SCAN, +2 in HSE06, 0 in rev-vdW-DF2.", "r²SCAN": {"program": "VASP, shifted towards our DFT code", "charge": 2, "energy_eV": 3.89}, "HSE06": {"program": "our DFT code", "charge": 2, "energy_eV": 3.93, "by_charge_with_fermi_level_at_valence_band_top_eV": {"+2": 1.65, "0": 4.04, "−1": 6.25}}, "rev-vdW-DF2": {"program": "VASP, shifted towards our DFT code", "charge": 0, "energy_eV": 3.57}, "agreement": {"on_the_sign": "they agree", "spread_eV": 0.36, "spread_as_percent_of_the_mean_size": 9}}, "explaining_quantities": {"about": "These are for the first supercell, and the charges that came out stable, except those whose energy is only an estimate. Each functional relaxes from the last one's structure, and stops once it's predicted to gain under 8 meV more (16 in r²SCAN, after its first step), so distances may be a few hundredths of an Å off its own minimum, or still the last one's. One k-point can split bonds that should be equal, by as much as 6% for a soft centre in a narrow gap, and so a splitting of that size doesn't show a real distortion. A guest's move off its site may be false too. Orbitals are Kohn–Sham ones at the supercell's one k-point, which misses the band edges, and count from that functional's own valence-band top with no correction for the cell's charge, so they aren't transition levels. The nearest atoms needn't all be bonded.", "host_band_edges_on_r²SCAN's_structure_with_the_mean_potentials_aligned": {"r²SCAN": {"valence_band_top_eV": 0.0, "conduction_band_bottom_eV": 1.93}, "HSE06": {"valence_band_top_eV": -0.3, "conduction_band_bottom_eV": 1.98}}, "host_static_permittivity_in_r²SCAN_principal_values": [9.5, 9.5, 9.5], "r²SCAN": {"moments_and_shares": "within VASP's atomic spheres", "nearest_atoms_of_the_replaced_atom_Å": {"Al": [2.37, 2.37, 2.37, 2.37]}, "by_charge": {"+2": {"no_atom_moved_in_this_functional": true, "nearest_atoms_Å": {"Al": [1.93, 1.96], "P": [3.34, 3.35]}, "guest_off_its_site_Å": 0.81, "largest_move_of_a_host_atom_Å": 0.57, "the_cell's_moment_μB": 0, "highest_filled_orbital": {"eV": -0.22, "percent_on_the_guest": 0}, "lowest_empty_orbital": {"eV": 1.96, "percent_on_the_guest": 4}}, "0": {"nearest_atoms_Å": {"Al": [1.68, 1.93], "P": [2.99, 3.07]}, "guest_off_its_site_Å": 1.37, "largest_move_of_a_host_atom_Å": 0.3, "the_cell's_moment_μB": 0, "highest_filled_orbital": {"eV": 0.35, "percent_on_the_guest": 9}, "lowest_empty_orbital": {"eV": 2.26, "percent_on_the_guest": 1}}, "-1": {"nearest_atoms_Å": {"Al": [1.78, 1.79, 3.07, 3.08]}, "guest_off_its_site_Å": 1.31, "largest_move_of_a_host_atom_Å": 0.44, "the_cell's_moment_μB": 1, "moment_on_the_guest_μB": -0.01, "highest_filled_orbital": {"eV": 1.48, "percent_on_the_guest": 1}, "lowest_empty_orbital": {"eV": 2.31, "percent_on_the_guest": 1}}}}, "HSE06": {"moments_and_shares": "Hirshfeld's and Voronoi's, in our DFT code", "nearest_atoms_of_the_replaced_atom_Å": {"Al": [2.37, 2.37, 2.37, 2.37]}, "by_charge": {"+2": {"no_atom_moved_in_this_functional": true, "nearest_atoms_Å": {"Al": [1.93, 1.96], "P": [3.34, 3.35]}, "guest_off_its_site_Å": 0.81, "largest_move_of_a_host_atom_Å": 0.57, "the_cell's_moment_μB": 0, "highest_filled_orbital": {"eV": -0.27, "percent_on_the_guest": 0}, "lowest_empty_orbital": {"eV": 2.38, "percent_on_the_guest": 6}}, "0": {"nearest_atoms_Å": {"Al": [1.69, 1.93], "P": [3.0, 3.09]}, "guest_off_its_site_Å": 1.36, "largest_move_of_a_host_atom_Å": 0.3, "the_cell's_moment_μB": 0, "highest_filled_orbital": {"eV": 0.37, "percent_on_the_guest": 10}, "lowest_empty_orbital": {"eV": 2.65, "percent_on_the_guest": 8}}, "-1": {"nearest_atoms_Å": {"Al": [1.78, 1.79, 3.03, 3.03]}, "guest_off_its_site_Å": 1.27, "largest_move_of_a_host_atom_Å": 0.46, "the_cell's_moment_μB": 1, "moment_on_the_guest_μB": 0.03, "highest_filled_orbital": {"eV": 1.61, "percent_on_the_guest": 10}, "lowest_empty_orbital": {"eV": 2.63, "percent_on_the_guest": 7}}}}, "DD-RSH-CAM": {"moments_and_shares": "Hirshfeld's and Voronoi's, in our DFT code", "nearest_atoms_of_the_replaced_atom_Å": {"Al": [2.37, 2.37, 2.37, 2.37]}, "by_charge": {"+2": {"no_atom_moved_in_this_functional": true, "nearest_atoms_Å": {"Al": [1.93, 1.96], "P": [3.34, 3.35]}, "guest_off_its_site_Å": 0.81, "largest_move_of_a_host_atom_Å": 0.57, "the_cell's_moment_μB": 0, "highest_filled_orbital": {"eV": -0.27, "percent_on_the_guest": 0}, "lowest_empty_orbital": {"eV": 2.59, "percent_on_the_guest": 6}}, "0": {"nearest_atoms_Å": {"Al": [1.68, 1.93], "P": [3.0, 3.09]}, "guest_off_its_site_Å": 1.36, "largest_move_of_a_host_atom_Å": 0.3, "the_cell's_moment_μB": 0, "highest_filled_orbital": {"eV": 0.39, "percent_on_the_guest": 10}, "lowest_empty_orbital": {"eV": 2.87, "percent_on_the_guest": 8}}, "-1": {"nearest_atoms_Å": {"Al": [1.78, 1.78, 3.03, 3.04]}, "guest_off_its_site_Å": 1.27, "largest_move_of_a_host_atom_Å": 0.45, "the_cell's_moment_μB": 1, "moment_on_the_guest_μB": 0.03, "highest_filled_orbital": {"eV": 1.62, "percent_on_the_guest": 10}, "lowest_empty_orbital": {"eV": 2.84, "percent_on_the_guest": 7}}}}}, "structure": {"host": {"relaxed_in": "r²SCAN", "relaxed_by": "our DFT code", "cell": {"a": 5.478}, "sites": [["Al", "4a", 0, 0, 0], ["P", "4c", 0.25, 0.25, 0.25]], "starting_structure": "a measured one from the Crystallography Open Database"}, "defect_in_r²SCAN": {"supercell_vectors_Å": [[-8.218, 0.0, 8.218], [0.0, 8.218, 8.218], [-8.218, 8.218, 0.0]], "the_16_nearest_atoms_from_the_guest_by_charge_Å": {"+2": [["Al", 1.29, 0.65, -1.28], ["Al", -1.3, 0.66, 1.3], ["P", -0.05, 1.94, -2.72], ["P", -2.73, 1.94, -0.04], ["P", 2.73, 1.94, 0.06], ["P", 0.05, 1.94, 2.73], ["Al", -1.68, -2.51, -1.68], ["Al", 1.69, -2.53, 1.7], ["P", 2.66, -0.79, -2.65], ["P", -2.66, -0.79, 2.67], ["Al", -1.39, 3.36, -1.38], ["Al", 1.39, 3.36, 1.4], ["P", -2.75, -0.77, -2.75], ["P", 2.75, -0.78, 2.76], ["Al", -1.36, 0.56, -4.13], ["Al", -4.14, 0.56, -1.35]], "0": [["Al", 1.11, -1.22, 0.32], ["Al", -1.44, 1.28, -0.06], ["P", 2.56, 0.14, 1.53], ["P", -0.28, -2.67, 1.49], ["P", -0.25, 2.81, 1.38], ["Al", 0.88, 1.38, -2.76], ["Al", -1.53, -0.99, -2.71], ["P", -2.96, 0.07, 1.37], ["Al", 1.12, 1.51, 2.82], ["Al", -1.65, -1.28, 2.82], ["P", 2.39, -2.53, -1.25], ["P", 2.37, 2.76, -1.38], ["Al", 3.81, 1.48, 0.03], ["P", -2.93, -2.54, -1.38], ["P", -0.27, 0.12, 4.16], ["P", -2.94, 2.8, -1.3]], "-1": [["Al", -1.26, -0.11, -1.26], ["Al", 1.26, -0.09, 1.27], ["Al", -1.05, 2.69, 1.06], ["Al", 1.06, 2.69, -1.06], ["P", -2.75, -1.47, 0.01], ["P", 2.75, -1.47, 0.0], ["P", 0.01, -1.47, -2.75], ["P", 0.0, -1.47, 2.75], ["Al", 1.39, -2.83, -1.38], ["Al", -1.38, -2.83, 1.39], ["P", -2.6, 1.37, 2.61], ["P", 2.61, 1.37, -2.6], ["P", -2.68, 1.25, -2.68], ["P", 2.69, 1.25, 2.69], ["P", 0.0, -4.18, 0.0], ["Al", -4.06, -0.04, 1.37]]}}}, "notes": {"on all the methods": ["Charges from +2 to −4 were calculated, in a supercell of 54 atoms whose images lie 11.6 Å apart. There, at one mean-value k-point, away from Γ, VASP relaxed 96 defect structures with PBEsol, and then, with r²SCAN, the best at each charge that the defect held. A relaxation stops, often at its first step in the second functional, once it is predicted to gain under 4 meV more in the first or 8 meV in the second (16 after its first step), and that gain is counted. One that runs out of steps may have up to 50 meV left. The size correction (after Kumagai and Oba) uses a static permittivity of 9.5. Of the structures in PBEsol, 60 began from random distortions, at charges of +2, +1, 0, −1 and −2. Where PBEsol left other forms near the best there, the lowest few were relaxed in r²SCAN too. Last, seven in PBEsol began from the best structure of a nearby charge. That stage found no clearly lower state that is counted. Since the first supercell's size can decide between close structures, three more of them, at charges of +2 and 0, were relaxed in r²SCAN in a larger one too. No clearly lower state came of that.", "Only the nearest neighbours are listed, so longer bonds may be left out.", "Every value leaves out spin–orbit coupling, which in r²SCAN narrows the host's gap by 0.02 eV (1%).", "The host was relaxed with its symmetry kept. On a coarser k-mesh that both codes took, VASP's gap with the supercell's PAW files differs from our DFT code's in HSE06 by +0.004 eV (+0.2%), and in DD-RSH-CAM by +0.014 eV (+0.6%).", "DD-RSH-CAM's share of exact exchange comes from the electronic permittivity in r²SCAN, and wasn't made self-consistent. Fitted to the screening in the random-phase approximation on r²SCAN's bands, its inverse range is 1.23 Å⁻¹.", "The search can still miss a lower structure. In 91 settled defects of a random sample, twelve further random starting structures at each charge that they held lowered the least energy at some Fermi level by over 0.1 eV in 11, in r²SCAN's first supercell. The median of those falls was 0.4 eV (17% of the gap), and the largest 1.9 eV. Counting unstable charges too, 27 of 424 states fell by over 0.1 eV. This record's values include no such further random structures.", "To scale any error here, 0.1 eV is 4.4% of this crystal's gap in HSE06. The tests and other runs of ours that the methods' notes cite mostly used earlier builds of the programs."], "on r²SCAN": ["Aligned by the mean electrostatic potential, HSE06's valence-band top lies 0.30 eV below r²SCAN's, and its conduction-band bottom 0.05 eV above r²SCAN's, whose gap is 1.93 eV with the supercell's settings. Unless it is said below, a deep level stays put while those edges move, so its depth changes by that edge's shift.", "With r²SCAN, VASP also relaxed the states that are stable or nearly so in a larger supercell, of 128 atoms whose images lie 15.5 Å apart, and corrected them likewise. That changed their energies by +0.06 eV at +2, +0.07 eV at +1, +0.06 eV at 0 and +0.09 eV at −1. The results include those changes, while the structures and the relaxation that follows a capture are the first cell's. Any other charge takes the change of the nearest one that was repeated. Counting from the valence-band top, the first cell alone gave (+2/0) at 1.23 eV; (0/−1) at 2.20 eV.", "The level (+2/0) takes more than one electron at once, but there the charge +1 lies 0.04 eV higher, so near that a negative U isn't shown.", "At a charge of +2, it has 2 Al at 1.93 to 1.96 Å, where P had 4 Al at 2.37 Å (of which 2 Al are now 3.46 to 3.48 Å away), and lies 0.8 Å off the site. At a charge of 0, it has 2 Al at 1.68 to 1.93 Å, where P had 4 Al at 2.37 Å (of which 2 Al are now 3.21 to 3.26 Å away), and lies 1.4 Å off the site. At a charge of −1, with one unpaired electron and 57% of the atoms' spin on two Al, it has 2 Al at 1.79 Å, where P had 4 Al at 2.37 Å (of which 2 Al are now 3.08 Å away), and lies 1.3 Å off the site.", "At a charge of 0 the defect can capture a hole from the valence-band top, which frees 1.19 eV. The atoms then move, by 3.6 amu^½ Å in mass-weighted distance, and give 0.79 eV to phonons, so the emission peaks at 0.40 eV. Of that relaxation, 0.05 eV is the correction for the cell's size, mostly for the ions' polarisation beyond it. The motion and its forces are only those within the cell. By the forces that set off that motion, the phonons' mean energy is 54 meV, and so the Huang–Rhys factor is 15. That makes the band 0.49 eV wide at half its height in the cold, and 0.55 eV at 300 K. The two states' parabolas cross 0.05 eV up, which is the classical barrier to capture without light. Any error in HSE06's gap passes into these energies. This capture is at the level (+1/0), 1.19 eV above the valence-band top and 1.09 eV below the conduction-band bottom. That isn't among the levels above, since the state at a charge of +1 misses being stable by 0.04 eV where it comes nearest. In that state, with one unpaired electron and 46% of the atoms' spin on two Al, it has 2 Al at 1.80 to 1.95 Å, where P had 4 Al at 2.37 Å (of which 2 Al are now 3.25 to 3.29 Å away), and lies 1.0 Å off the site. Stiff modes rule the phonons' mean energy, so the Huang–Rhys factor is a lower bound. By these energies so much of what the capture frees goes to phonons that it would hardly give light, so its peak and width are only for information. In our tests of an earlier version of this method in GaN, emission peaks were 0.15 to 0.9 eV too low, or 4 to 26% of its gap.", "With the Fermi level at the valence-band top, the formation energy is 11.53 eV at a charge of −3 and 15.04 eV at −4. By these runs those charges are never stable, and in a larger cell the defect may not keep them.", "H₂ is taken as no richer than at 1000 K and 1 bar, and all else is at 0 K.", "The level (0/−1) lies so near the conduction-band bottom that the charge −1 may not be stable.", "The chemical potentials rest on energies at 0 K in r²SCAN, by our DFT code, of the elements, the host and any competing phases, each relaxed within its symmetry and searched for lower magnetic states in small cells. Those phases were picked from lists of known and predicted crystals by earlier calculations and learned potentials' estimates, so one may have been missed. Unmeasured cells that seem to be only the host with a little of the guest weren't counted."], "on HSE06": ["Our DFT code then relaxed the perfect cell and eight of the defect's structures in HSE06, on the same lattice. The perfect cell's atoms hardly moved. The valence-band top is the perfect cell's highest level, moved by HSE06's step from its k-point to the true top, and the gap of 2.3 eV is HSE06's by our DFT code.", "At each structure's end our DFT code searched for a lower electronic state, with the net spin free. The atoms were held in that search, so it can miss a state that is lower only once they have moved. For the states that count it found none more than 0.03 eV lower.", "With r²SCAN, VASP also relaxed the states that are stable or nearly so in a larger supercell, of 128 atoms whose images lie 15.5 Å apart, and corrected them likewise. That changed their energies by +0.06 eV at +2, +0.07 eV at +1, +0.06 eV at 0 and +0.09 eV at −1. HSE06 wasn't run in that cell, and its energies at those charges are given the same changes. Any other charge takes the change of the nearest one that was repeated.", "As the Fermi level rises through the gap, the defect's charge goes from +2 to 0, then −1. (+2/0) lies 1.20 eV above the valence-band top and 1.08 eV below the conduction-band bottom. It takes more than one electron at once, but there the charge +1 lies 0.10 eV higher, so near that a negative U isn't shown. (0/−1) lies 2.21 eV above the valence-band top and 0.08 eV below the conduction-band bottom.", "Counting from the valence-band top, the study from r²SCAN's energies, in the same gap, has (+2/0) at 1.23 eV; (0/−1) at 2.23 eV.", "At a charge of +2, it has 2 Al at 1.93 to 1.96 Å, where P had 4 Al at 2.37 Å (of which 2 Al are now 3.46 to 3.48 Å away), and lies 0.8 Å off the site. At a charge of 0, it has 2 Al at 1.69 to 1.93 Å, where P had 4 Al at 2.37 Å (of which 2 Al are now 3.18 to 3.24 Å away), and lies 1.4 Å off the site. At a charge of −1, with one unpaired electron and 41% of the atoms' spin on two Al, it has 2 Al at 1.78 Å, where P had 4 Al at 2.37 Å (of which 2 Al are now 3.03 Å away), and lies 1.3 Å off the site.", "The defect's own relaxation in HSE06 gained 0.00 eV at +2, 0.00 eV at +1, 0.01 eV at 0, 0.01 eV at −1, 0.01 eV at −2, 0.02 eV at −3 and 0.00 eV at −4.", "The following capture's numbers are only for information, and aren't settled, since one of its two states isn't counted as stable. At a charge of +1 the defect can capture an electron from the conduction-band bottom, which frees 1.18 eV. The atoms then move, by 3.8 amu^½ Å in mass-weighted distance, and give 0.71 eV to phonons, so the emission peaks at 0.48 eV. Of that relaxation, 0.06 eV is the correction for the cell's size, mostly for the ions' polarisation beyond it. The motion and its forces are only those within the cell. By the forces that set off that motion, the phonons' mean energy is 46 meV, and so the Huang–Rhys factor is 15. That makes the band 0.42 eV wide at half its height in the cold, and 0.50 eV at 300 K. The two states' parabolas cross 0.08 eV up, which is the classical barrier to capture without light. Any error in HSE06's gap passes into these energies. This capture is at the level (+1/0), 1.10 eV above the valence-band top and 1.18 eV below the conduction-band bottom. That isn't among the levels above, since the state at a charge of +1 misses being stable by 0.10 eV where it comes nearest. In that state, with one unpaired electron and 44% of the atoms' spin on two Al, it has 2 Al at 1.77 to 1.96 Å, where P had 4 Al at 2.37 Å (of which 2 Al are now 3.28 to 3.33 Å away), and lies 1.0 Å off the site.", "The level (0/−1) lies so near the conduction-band bottom that the charge −1 may not be stable."], "on DD-RSH-CAM": ["Our DFT code then relaxed the perfect cell and eight of the defect's structures in DD-RSH-CAM, on the same lattice. The perfect cell's atoms hardly moved. The valence-band top is the perfect cell's highest level, moved by DD-RSH-CAM's step from its k-point to the true top, and the gap of 2.5 eV is DD-RSH-CAM's by our DFT code. DD-RSH-CAM's share of exact exchange falls from 100% at short range to 14% at long range, which is the inverse of the crystal's electronic permittivity, and is half way between at 0.4 Å.", "At each structure's end our DFT code searched for a lower electronic state, with the net spin free. The atoms were held in that search, so it can miss a state that is lower only once they have moved. For the states that count it found none more than 0.03 eV lower.", "With r²SCAN, VASP also relaxed the states that are stable or nearly so in a larger supercell, of 128 atoms whose images lie 15.5 Å apart, and corrected them likewise. That changed their energies by +0.06 eV at +2, +0.07 eV at +1, +0.06 eV at 0 and +0.09 eV at −1. DD-RSH-CAM wasn't run in that cell, and its energies at those charges are given the same changes. Any other charge takes the change of the nearest one that was repeated.", "As the Fermi level rises through the gap, the defect's charge goes from +2 to 0, then −1. (+2/0) lies 1.31 eV above the valence-band top and 1.18 eV below the conduction-band bottom. It takes more than one electron at once, but there the charge +1 lies 0.09 eV higher, so near that a negative U isn't shown. (0/−1) lies 2.32 eV above the valence-band top and 0.17 eV below the conduction-band bottom.", "Counting from the valence-band top, the study from r²SCAN's energies, in HSE06's gap of 2.3 eV, has (+2/0) at 1.23 eV; (0/−1) at 2.23 eV. That puts (+2/0) 1.05 eV and (0/−1) 0.06 eV below HSE06's conduction-band bottom.", "At a charge of +2, it has 2 Al at 1.93 to 1.96 Å, where P had 4 Al at 2.37 Å (of which 2 Al are now 3.46 to 3.48 Å away), and lies 0.8 Å off the site. At a charge of 0, it has 2 Al at 1.68 to 1.93 Å, where P had 4 Al at 2.37 Å (of which 2 Al are now 3.19 to 3.24 Å away), and lies 1.4 Å off the site. At a charge of −1, with one unpaired electron and 41% of the atoms' spin on two Al, it has 2 Al at 1.78 Å, where P had 4 Al at 2.37 Å (of which 2 Al are now 3.03 Å away), and lies 1.3 Å off the site.", "The defect's own relaxation in DD-RSH-CAM gained 0.00 eV at +2, 0.00 eV at +1, 0.01 eV at 0, 0.01 eV at −1, 0.01 eV at −2, 0.02 eV at −3 and 0.01 eV at −4.", "The following capture's numbers are only for information, and aren't settled, since one of its two states isn't counted as stable. At a charge of +1 the defect can capture an electron from the conduction-band bottom, which frees 1.28 eV. The atoms then move, by 3.8 amu^½ Å in mass-weighted distance, and give 0.69 eV to phonons, so the emission peaks at 0.59 eV. Of that relaxation, 0.06 eV is the correction for the cell's size, mostly for the ions' polarisation beyond it. The motion and its forces are only those within the cell. By the forces that set off that motion, the phonons' mean energy is 45 meV, and so the Huang–Rhys factor is 15. That makes the band 0.42 eV wide at half its height in the cold, and 0.50 eV at 300 K. The two states' parabolas cross 0.13 eV up, which is the classical barrier to capture without light. Any error in DD-RSH-CAM's gap passes into these energies. This capture is at the level (+1/0), 1.21 eV above the valence-band top and 1.28 eV below the conduction-band bottom. That isn't among the levels above, since the state at a charge of +1 misses being stable by 0.09 eV where it comes nearest. In that state, with one unpaired electron and 44% of the atoms' spin on two Al, it has 2 Al at 1.77 to 1.96 Å, where P had 4 Al at 2.37 Å (of which 2 Al are now 3.29 to 3.33 Å away), and lies 1.0 Å off the site."]}, "run_times": ["HSE06 single point, with a search for lower states, in our DFT code, 2 runs (54 atoms): 77 to 122 s each on 8 vCPUs (AMD EPYC, Intel Xeon).", "HSE06 relaxation, with a search for lower states, in our DFT code, 9 runs (54 atoms): 59 to 864 s each on 8 vCPUs (AMD EPYC, Intel Xeon).", "HSE06 band edges of the host in our DFT code (2 atoms): 8 s on 16 vCPUs (Intel Xeon).", "DD-RSH-CAM single point, with a search for lower states, in our DFT code, 2 runs (54 atoms): 137 to 191 s each on 8 vCPUs (AMD EPYC, Intel Xeon).", "DD-RSH-CAM relaxation, with a search for lower states, in our DFT code, 9 runs (54 atoms): 84 to 904 s each on 8 vCPUs (AMD EPYC, Intel Xeon).", "DD-RSH-CAM band edges of the host in our DFT code (2 atoms): 17 s on 16 vCPUs (Intel Xeon).", "HSE06 single point of a reference in our DFT code, 2 runs (2 to 4 atoms): 5 to 54 s each on 8 vCPUs (AMD EPYC, Intel Xeon).", "r²SCAN single point, with a search for lower states, in our DFT code, 4 runs (54 atoms): 83 to 140 s each on 8 vCPUs (Intel Xeon).", "r²SCAN single point of a reference in our DFT code, 2 runs (2 to 4 atoms): 4 s each on 8 vCPUs (AMD EPYC).", "G₀W₀ of the host in our DFT code (2 atoms): 11 s on 16 vCPUs (Intel Xeon).", "G₀W₀ of a doped supercell in our DFT code, 2 runs (54 atoms): 279 to 288 s each on 16 vCPUs (Intel Xeon)."]}